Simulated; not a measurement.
{"formula": "NiSe2O5", "space_group": "C2/c", "property": "effective masses", "method": {"name": "r²SCAN+U+rVV10 without spin–orbit coupling or phonons, as the bare bands' conductivity masses, averaged over each edge's carriers at 300 K", "program": "The DFT code and BoltzTraP2 26.3.1"}, "notes": ["A carrier's mass is the harmonic mean over directions.", "The distance to the next band is the least at one k-point, among the states within 0.1 eV of the edge.", "The masses are averaged over magnetic domains.", "The moments are held in their order, which a real crystal may have lost at 300 K. Another order, even of nearly the same energy, can halve or double a heavy mass.", "These masses can depend strongly on the U, and with the same U two codes differed by a quarter in one of our tests. Real carriers in such a crystal may hop as small polarons, which are left out.", "The remaining notes are on the crystal's structure and ground state.", "In our tests on oxides of divalent Mn or Ni, the gap in r²SCAN with a U was mostly too narrow, by up to 1.8 eV.", "r²SCAN+U+rVV10 can choose the wrong magnetic order, or give one to a crystal that really has none."], "caution": "Some of these results are doubtful; see the notes after them.", "values": {"electron_mass_mₑ": 1.5, "electron_masses_by_direction_mₑ": {"at 3° from the normal to the bc plane": 0.89, "along b": 1.8, "at 3° from c": 3.1}, "electron_density_of_states_mass_mₑ": 1.6, "effective_density_of_conduction_states_at_300_K_per_cm3": 4.9e+19, "distance_to_the_next_conduction_band_of_its_spin_eV": 0.19, "hole_mass_mₑ": 4.5, "hole_masses_by_direction_mₑ": {"at 10° from the normal to the bc plane": 3.0, "along b": 5.3, "at 10° from c": 7.2}, "hole_density_of_states_mass_mₑ": 6.5, "effective_density_of_valence_states_at_300_K_per_cm3": 4.2e+20, "distance_to_the_next_valence_band_of_its_spin_eV": 0.01}, "structure": {"cell": {"a": 12.498, "b": 4.624, "c": 7.831, "beta": 113.49}, "sites": [["Ni", "4a", 0, 0, 0], ["Se", "8f", 0.1447, 0.4667, 0.3386], ["O", "4e", 0, 0.672, 0.25], ["O", "8f", 0.1275, 0.2522, 0.1597], ["O", "8f", 0.1296, 0.2295, 0.4889]], "relaxed_in": "r²SCAN+U+rVV10 (U = 2.4 eV on Ni)", "starting_structure": "a calculated one from the Open Quantum Materials Database"}, "ground_state": {"method": "r²SCAN+U+rVV10", "program": "dft", "energy_above_hull_meV_per_atom": 63, "magnetic_order": "antiferromagnetic"}, "notes_on_the_results": {"notes": ["The magnetic cell is twice as large as the crystal's primitive cell. That folds the bands, so the next band can be the same one, brought from another wavevector.", "The remaining notes are on the crystal's structure and ground state.", "The crystal lies 63 meV per atom above another structure of this formula, one from Alexandria in space group Pbcn."], "on_the_method": {"known_error": "We have no test on magnets or on bands as narrow as its holes', whose masses depend strongly on the functional and the U, and whose real carriers often hop as small polarons."}}, "run_times": {"this_property": ["r²SCAN+U+rVV10 single point with band energies, 5 runs (32 atoms, 120 k-points, spin-polarised): from 2.2 min (bands at 71 k-points) to 5.3 min (bands at 320 k-points) on 16 vCPUs (Intel Xeon), summing to 20 min.", "BoltzTraP2, band interpolation and Boltzmann transport (32 atoms, 14 bands, 571 irreducible k-points): 11 s on 4 vCPUs (AMD EPYC).", "Together these used 5.3 vCPU-hours."]}}